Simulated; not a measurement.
{"material": "amorphous Si₄₀Se₆₀", "family": "infrared chalcogenide glasses", "design": {"base": "Se", "second": "Si", "second_percent": 40, "third": null, "third_percent": 0, "fourth": null, "fourth_percent": 0}, "nominal_atomic_percent": {"Se": 60.0, "Si": 40.0}, "method": "One cell of this glass, which learned potentials quenched from the melt and DFT then relaxed. One cell's values scatter about the glass's. The melts were cooled under a load, which was chosen to bring six trial glasses near their measured densities. So fast a quench leaves more disorder than a real glass has, and the composition may really crystallise or unmix. VASP then calculated the cells in r²SCAN+rVV10 at one k-point, without spin. A learned potential proposes how the ions follow a strain or a field, and directions in which it slides are pinned. That can leave one cell's modulus a fifth too high. The moduli are Voigt's averages, an upper bound. Neighbours are counted within 0.4 Å of the sum of their covalent radii but not across four-membered rings, and their means are over the atoms. The mean bond length averages each kind of bond's median. The formation energy is from the elements' crystals and molecules, with no correction. The electrons' responses are plain r²SCAN's. The spectrum is of independent electrons on a finer mesh, with the empty bands raised by HSE06's shift. Tauc's line is fitted where α is 100,000 to 400,000 per cm. The index is at 1550 nm, from that spectrum alone. The index leaves out the defects' absorption, below the Tauc gap or under 0.25 eV in r²SCAN. A nearly gapless cell's index can be a fifth from the others'.", "check_against_measurements": {"summary": "Against measurements on chalcogenide films and glasses, this method's mean error, and its root-mean-square error in a change, were: density 3% low and 4% (32 cases, and 1 with no value); Young's modulus 14% low and 20% (32 cases); index 7% high and 11% (18 cases); dielectric constant κ 4% high and 24% (8 cases, and 2 with no value); Tauc gap 22% low and 29% (27 cases). Over amorphous materials of all sorts, they were 1% high and 2% for 50 bond lengths, and 1% high and 13% for 53 coordination numbers. Between like materials the Tauc gap did no better than predicting no change. There were too few cases to judge dielectric constant κ. No formation energy or thermal conductivity was compared.", "properties": {"density": {"bar": "met", "least_change_taken_as_resolved": "10%"}, "Young's modulus": {"bar": "missed, with an error in a change of 20%, against a bar of 13% and 44% for predicting no change", "least_change_taken_as_resolved": "22%"}, "refractive index": {"bar": "missed, with an error in a change of 11%, against a bar of 3.5% and 22% for predicting no change", "least_change_taken_as_resolved": "13%"}, "mean bond length": {"bar": "missed, with an error in a change of 2.7% among films, against a bar of 2% and 22% for predicting no change", "least_change_taken_as_resolved": "4%"}, "mean coordination number": {"bar": "missed, with an error in a change of 13% (15% among films), against a bar of 10% and 69% for predicting no change", "least_change_taken_as_resolved": "17%"}}, "failed": {"Tauc gap, between like materials": "an error in a change of 29%, against a bar of 9% and 24% for predicting no change"}}, "atoms_in_the_cell": {"Se": 60, "Si": 40}, "density_g_per_cm3": 3.433, "youngs_modulus_gpa": 23.811, "mean_coordination": 2.8, "mean_bond_length_angstrom": 2.306, "formation_energy_ev_per_atom": -0.331, "static_dielectric_constant": 7.294, "refractive_index": 2.341, "tauc_gap_ev": 2.112, "bulk_modulus_gpa": 15.21, "shear_modulus_gpa": 9.608, "electronic_dielectric_constant": 5.664, "hse06_gap_between_levels_at_gamma_ev": 0.983, "failures": [], "structure_from_the_learned_potential": {"cubic_cell_side_angstrom": 14.132, "positions_angstrom": {"Se": [[5.388, 2.39, 3.145], [0.431, 6.329, 10.064], [7.466, 0.263, 11.072], [0.232, 10.04, 9.699], [0.543, 4.048, 4.485], [1.653, 10.765, 5.209], [4.848, 7.316, 0.244], [1.617, 7.386, 4.862], [8.548, 6.463, 0.513], [3.905, 5.352, 10.665], [7.515, 5.758, 4.121], [10.138, 9.825, 1.717], [8.944, 12.207, 4.172], [4.289, 5.17, 4.403], [10.491, 4.734, 5.782], [2.325, 3.539, 12.778], [3.899, 1.796, 10.459], [0.748, 12.944, 2.194], [4.648, 12.156, 7.177], [8.552, 1.805, 4.894], [8.193, 1.175, 1.162], [10.202, 1.936, 9.373], [0.617, 0.269, 5.543], [6.554, 7.723, 11.153], [8.336, 12.296, 7.921], [6.665, 9.361, 5.053], [2.792, 8.772, 11.91], [7.456, 4.023, 10.401], [6.02, 10.987, 10.565], [13.293, 3.06, 7.588], [11.522, 0.528, 2.81], [10.268, 12.542, 13.059], [0.885, 0.184, 12.716], [12.372, 6.249, 13.138], [10.001, 8.504, 5.287], [5.661, 3.822, 13.975], [2.732, 12.354, 10.539], [1.897, 9.507, 1.529], [9.182, 9.278, 12.334], [11.002, 14.021, 6.634], [6.029, 11.3, 0.269], [12.973, 6.936, 6.885], [13.512, 0.094, 9.222], [2.513, 4.577, 7.617], [12.836, 9.896, 13.188], [3.112, 8.291, 8.242], [9.229, 7.132, 8.948], [3.836, 13.835, 4.377], [4.687, 0.35, 13.41], [10.036, 3.275, 12.826], [1.29, 5.834, 1.228], [13.438, 3.421, 11.039], [13.132, 2.88, 0.565], [12.426, 6.916, 3.087], [6.222, 1.401, 7.7], [2.391, 1.96, 1.693], [12.366, 11.394, 4.43], [10.397, 3.893, 2.419], [11.177, 10.737, 9.693], [6.05, 6.151, 7.641]], "Si": [[12.181, 3.983, 12.883], [9.613, 11.277, 11.258], [4.764, 12.479, 9.432], [12.439, 2.083, 9.518], [5.748, 0.118, 3.105], [6.596, 13.414, 6.901], [2.997, 10.507, 3.33], [4.971, 9.184, 3.527], [5.996, 9.254, 1.351], [3.955, 6.186, 8.519], [3.715, 7.24, 3.665], [2.28, 5.163, 5.457], [11.848, 5.04, 7.568], [9.612, 1.795, 2.873], [1.018, 2.119, 13.977], [8.265, 8.446, 1.676], [10.884, 5.675, 9.676], [9.727, 3.829, 10.621], [2.865, 7.458, 1.545], [12.488, 6.951, 10.919], [2.947, 0.124, 11.71], [5.643, 0.492, 9.703], [7.466, 13.887, 4.709], [8.338, 4.882, 2.171], [13.083, 0.576, 7.014], [3.003, 12.678, 2.6], [7.823, 12.304, 10.158], [0.268, 12.395, 4.359], [7.278, 6.144, 9.595], [3.828, 2.516, 0.03], [10.632, 10.366, 13.695], [10.968, 13.201, 4.476], [4.829, 13.072, 1.225], [4.459, 7.24, 11.842], [1.599, 8.276, 9.989], [6.922, 3.051, 1.607], [11.44, 6.729, 5.19], [0.352, 6.017, 3.317], [8.181, 7.949, 3.977], [12.536, 9.365, 10.953]]}}, "structure_relaxed_by_dft": {"cubic_cell_side_angstrom": 14.154, "positions_angstrom": {"Se": [[5.443, 2.512, 3.34], [0.247, 6.307, 9.784], [7.496, 14.081, 11.172], [0.316, 10.032, 9.89], [0.35, 4.26, 4.217], [1.592, 10.734, 5.167], [4.947, 7.645, 0.357], [1.596, 7.461, 4.842], [8.577, 6.568, 0.703], [3.634, 5.0, 10.226], [7.58, 5.879, 4.335], [10.078, 9.835, 1.75], [8.913, 12.266, 3.988], [4.255, 5.32, 4.192], [10.851, 5.049, 5.803], [2.447, 3.61, 12.856], [4.023, 1.669, 10.605], [0.907, 13.08, 2.17], [4.576, 12.126, 7.245], [8.679, 1.767, 5.13], [8.215, 1.291, 1.349], [10.22, 1.943, 9.347], [0.541, 0.083, 5.504], [6.265, 7.335, 11.279], [8.297, 12.122, 7.913], [6.593, 9.473, 5.292], [2.74, 8.308, 11.963], [7.532, 3.973, 10.15], [5.993, 10.653, 10.486], [13.13, 2.63, 7.223], [11.575, 0.633, 2.954], [10.138, 12.349, 13.014], [1.001, 0.212, 12.844], [12.655, 6.168, 13.042], [9.962, 8.785, 5.328], [5.73, 4.012, 0.015], [2.857, 12.236, 10.856], [2.004, 9.832, 1.437], [9.131, 9.037, 12.328], [11.12, 13.426, 6.658], [6.171, 11.475, 0.457], [12.949, 7.667, 6.871], [13.326, 13.972, 9.316], [2.401, 4.52, 7.289], [12.764, 9.794, 13.276], [3.028, 8.223, 8.219], [9.017, 7.315, 8.97], [3.887, 13.985, 4.53], [4.818, 0.47, 13.612], [10.107, 3.497, 12.63], [1.311, 6.176, 1.107], [13.568, 3.267, 10.853], [13.158, 2.895, 0.442], [12.426, 7.311, 3.033], [6.279, 1.264, 7.852], [2.422, 2.134, 1.797], [12.389, 11.353, 3.925], [10.433, 3.974, 2.537], [11.199, 10.602, 9.7], [5.99, 6.123, 7.536]], "Si": [[12.325, 3.938, 12.66], [9.577, 11.019, 11.228], [4.762, 12.307, 9.528], [12.485, 1.955, 9.323], [5.805, 0.256, 3.267], [6.586, 13.33, 6.967], [3.02, 10.639, 3.368], [4.97, 9.335, 3.694], [5.954, 9.406, 1.539], [3.844, 6.085, 8.295], [3.647, 7.418, 3.623], [2.19, 5.196, 5.19], [12.378, 5.431, 7.624], [9.67, 1.883, 3.054], [1.097, 2.205, 14.036], [8.174, 8.537, 1.843], [10.821, 5.912, 9.407], [9.804, 3.965, 10.37], [2.925, 7.757, 1.478], [12.434, 6.922, 10.853], [3.071, 0.061, 11.915], [5.688, 0.292, 9.829], [7.55, 13.92, 4.799], [8.387, 5.011, 2.378], [13.088, 0.32, 7.081], [3.105, 12.835, 2.728], [7.764, 12.026, 10.144], [0.25, 12.357, 4.256], [7.137, 6.165, 9.567], [3.908, 2.676, 0.171], [10.535, 10.194, 13.696], [11.005, 13.113, 4.42], [4.963, 13.207, 1.372], [4.208, 6.39, 12.032], [1.585, 8.131, 10.049], [6.956, 3.19, 1.779], [11.535, 7.084, 5.229], [0.282, 6.303, 3.173], [8.133, 8.11, 4.173], [12.6, 9.309, 10.998]]}}, "run_times": ["melt and quench on a learned NEP in LAMMPS, and an anneal on PET-MAD-S 1.6, 6 runs (100 atoms): 1,048 to 1,124 s each on 4 vCPUs (AMD EPYC).", "r²SCAN+rVV10 relaxation in VASP, 6 runs (100 atoms): 544 to 4,721 s each on 16 vCPUs (AMD EPYC, Intel Xeon).", "r²SCAN response to a field in VASP, 4 runs (100 atoms): 895 to 1,597 s each on 16 vCPUs (AMD EPYC, Intel Xeon).", "r²SCAN+rVV10 force constants in VASP, 4 runs (100 atoms): 420 to 1,050 s each on 16 vCPUs (AMD EPYC, Intel Xeon).", "r²SCAN+rVV10 elastic constants in VASP, 6 runs (100 atoms): 828 to 1,642 s each on 16 vCPUs (AMD EPYC, Intel Xeon).", "HSE06 levels in VASP, 4 runs (100 atoms): 131 to 189 s each on 16 vCPUs (AMD EPYC, Intel Xeon).", "r²SCAN optical spectrum in VASP, 4 runs (100 atoms): 361 to 516 s each on 16 vCPUs (AMD EPYC, Intel Xeon)."]}